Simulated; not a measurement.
{"formula": "BaAl2O4", "space_group": "P6_3", "property": "point defect", "of": {"defect": "F on O's site", "site": ["O", "6c", -0.0031, 0.8197, 0.7342]}, "method": {"name": "r²SCAN supercell at one k-point, searched from several starting structures in PBEsol, corrected for its size, and set against HSE06's band edges", "program": "VASP 6.6.1, with our DFT code for the band edges and the permittivity, and pydefect 0.10.1 for the correction", "known_error": "Twenty donors' levels were 0.15 eV from measured ones on average, but the seven deeper than 0.1 eV were 0.4 off and the worst 1.4; formation energies were 0.5 eV off for Schottky and Frenkel pairs, nearly all in halides, and a like calculation of neutral oxygen vacancies was 0.8 eV off."}, "notes": ["The remaining notes are on the crystal's structure and ground state.", "The gap in r²SCAN is typically 20 to 30% too narrow, by our tests."], "caution": "Some of these results are doubtful; see the notes after them.", "values": {"host_band_gap_eV": 5.8, "stable_charges": [1, -1], "transition_levels": [{"charges": "+1/-1", "above_valence_band_eV": 4.93, "below_conduction_band_eV": 0.88}], "formation_energy_with_fermi_level_at_valence_band_top_eV": {"+1": -3.32, "0": 2.3, "-1": 6.54}, "formation_energy_with_fermi_level_in_mid_gap_eV": -0.42, "growth_for_these_energies": {"favours_the_defect": "most", "chemical_potentials_from_elements_at_0_K_eV": {"F": -5.71, "O": -5.51}, "in_equilibrium_with": ["solid Ba₂Al₆O₁₁ (structure by analogy)", "solid BaAl₄ from the Materials Project", "solid Ba₂Al₃O₆F (structure by analogy)"]}}, "structure": {"cell": {"a": 10.458, "c": 8.789}, "sites": [["Ba", "2a", 0, 0, 0], ["Ba", "6c", 0.0077, 0.5009, 0.0121], ["Al", "2b", "1/3", "2/3", 0.2018], ["Al", "2b", "1/3", "2/3", 0.8009], ["Al", "6c", 0.1539, 0.3281, 0.7048], ["Al", "6c", 0.1552, 0.3311, 0.3181], ["O", "2b", "1/3", "2/3", 1.0013], ["O", "6c", -0.0031, 0.8197, 0.7342], ["O", "6c", -0.0004, 0.3136, 0.8006], ["O", "6c", 0.1112, 0.3212, 0.5114], ["O", "6c", 0.1818, 0.6846, 0.7439], ["O", "6c", 0.1792, 0.5009, 0.2565]], "relaxed_in": "r²SCAN", "starting_structure": "a measured one from the Crystallography Open Database"}, "ground_state": {"method": "r²SCAN", "program": "our DFT code", "energy_above_hull_meV_per_atom": 0, "magnetic_order": "none"}, "notes_on_the_results": {"notes": ["Charges from +1 to −1 were calculated, in a supercell of 112 atoms whose images lie 10.5 Å apart. There, at one mean-value k-point, away from Γ, VASP relaxed twelve defect structures with PBEsol, and then, with r²SCAN, the best at each charge that the defect held. A relaxation stops, often at its first step in the second functional, once it is predicted to gain under 4 meV more in the first or 8 meV in the second, and that gain is counted. One that runs out of steps may have up to 50 meV left. The size correction (after Kumagai and Oba) uses a static permittivity of 10.6 to 10.8 by axis. Of three sites it is on the one that is lowest at a charge of +1, by 0.10 and 0.17 eV in PBEsol. Its other charges were started only there, and on another site its levels may differ. Of the six sites that O has, only three were calculated.", "Aligned by the mean electrostatic potential, HSE06's valence-band top lies 0.81 eV below r²SCAN's, and its conduction-band bottom 0.26 eV above r²SCAN's, whose gap is 4.74 eV with the supercell's settings. Unless it is said below, a deep level stays put while those edges move, so its depth changes by that edge's shift.", "The level (+1/−1) takes more than one electron at once (negative U), and there the charge 0 lies 0.69 eV higher.", "At a charge of +1, it has 2 Al at 1.83 Å, where O had 2 Al at 1.75 Å. At a charge of −1, it has 1 Al at 2.01 Å and 2 Ba at 2.87 Å, where O had 2 Al at 1.75 Å (of which 1 Al is now 3.19 Å away), and lies 2.2 Å off the site.", "At a charge of −1 at least one starting structure didn't settle, or rearranged the whole cell, and is left out.", "F₂ and O₂ are taken as no richer than at 1000 K and 1 bar, and all else is at 0 K. With the Fermi level less than 3.32 eV above the valence-band top its energy is below zero, so it would form until it had pushed the Fermi level back.", "At a charge of −1 it has moved so far that it is really an interstitial beside a vacancy. Only the nearest neighbours are listed, so longer bonds may be left out. HSE06 often makes so wide a gap too narrow, by a few tenths of an eV or, in the widest, by over 2 eV, so levels may lie further from one edge or both than is given, and one just inside the true gap may be missed. The edges' error also passes into the formation energies of charged states, and of those with a shallow or localised carrier."]}, "run_times": {"this_property": ["Our DFT code, r²SCAN single point (56 atoms, 3×3×3 k-mesh): 14 s on 16 vCPUs (AMD EPYC).", "Our DFT code, HSE06 single point with band energies (56 atoms, 12 k-points, bands at 1 k-point): 3.6 min on 32 vCPUs (AMD EPYC).", "Our DFT code, r²SCAN single point with band energies (56 atoms, 36 k-points, bands at 4 k-points): 24 s on 16 vCPUs (AMD EPYC).", "Our DFT code, r²SCAN DFPT Γ-point phonons, permittivity and Born charges with their ground state (56 atoms, 3×3×3 k-mesh, further k-points of its own for the field's response): 6.1 min on 16 vCPUs (AMD EPYC).", "pydefect, finite-size charge corrections, 13 runs: 2 to 6 s each on 4 vCPUs, summing to 45 s.", "Its runs, timed or not, include those on the perfect crystal, and any on an element, but not those behind its hull of competing phases."]}}